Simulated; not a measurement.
{"formula": "CoCu", "space_group": "P3m1", "property": "plasma frequency and Fermi velocity", "method": {"name": "r²SCAN", "program": "The DFT code and BoltzTraP2 26.3.1", "known_error": "In our tests on 28 metals, its plasma frequencies missed the measured ones by 13% in the median and were mostly too high, most of all in the magnets Fe and FeSn, at 1.7 and 2.6 times the measured."}, "notes": ["BoltzTraP2 interpolated the bands from 266 irreducible k-points. The sums over the Fermi surface are at 300 K, without spin–orbit coupling. The plasma frequency is Drude's, unscreened. All electrons are taken to have one mean free path λ, which isn't calculated. Correlations that make electrons heavier are left out.", "These are the figures of the magnetic order that is given, and can change much with that order.", "The remaining notes are on the crystal's structure and ground state.", "r²SCAN puts the magnetic metals Cr, Fe and Co too low in energy beside many of their compounds, so one that has been made can seem unstable, most of all where that element is among its competing phases.", "r²SCAN can give a metal moments that are too large, or that the real one lacks, and can choose the wrong order."], "caution": "The crystal's structure or ground state is in some doubt; see the notes after the results.", "values": {"plasma_frequency_eV": 6.75, "rms_fermi_velocity_1e5_m_per_s": 6.23, "resistivity_times_mean_free_path_1e-16_ohm_m2": 8.27, "lowest_plasma_frequency_eV": 5.79, "highest_plasma_frequency_eV": 7.18, "resistivity_times_mean_free_path_along_best_axis_1e-16_ohm_m2": 6.87, "resistivity_times_mean_free_path_along_worst_axis_1e-16_ohm_m2": 14.0, "spin_polarisation_of_current_percent": 63}, "structure": {"cell": {"a": 2.497, "c": 16.455}, "sites": [["Co", "1a", 0, 0, 0], ["Co", "1a", 0, 0, 0.3641], ["Co", "1b", "1/3", "2/3", 0.1199], ["Co", "1c", "2/3", "1/3", 0.2438], ["Cu", "1a", 0, 0, 0.7452], ["Cu", "1b", "1/3", "2/3", 0.4916], ["Cu", "1b", "1/3", "2/3", 0.872], ["Cu", "1c", "2/3", "1/3", 0.6183]], "relaxed_in": "r²SCAN", "starting_structure": "a calculated one from the Open Quantum Materials Database"}, "ground_state": {"method": "r²SCAN", "program": "dft", "energy_above_hull_meV_per_atom": 41, "magnetic_order": "ferromagnetic", "kind_of_order_is_decided_in_this_method": false}, "notes_on_the_results": {"notes": ["The plasma frequency is 7.18 eV in the ab plane and 5.79 along c, with a root mean square of 6.75.", "The resistivity times λ is 6.87 × 10⁻¹⁶ Ω m² in the ab plane and 14.0 along c, with a harmonic mean of 8.27.", "The mean plasma frequency is 6.10 eV for the majority spin and 2.89 eV for the minority spin, which add in squares. In these sums the two spins have 0.14 and 0.36 states per eV and atom, with root-mean-square velocities of 10.7 and 3.13 × 10⁵ m/s. With one relaxation time, the current's spin polarisation is 63%, in favour of the majority spin.", "The remaining notes are on the crystal's structure and ground state.", "The magnetic order is undecided, since the lowest states are too close to rank with confidence."]}, "run_times": {"this_property": ["r²SCAN single point with band energies, 3 runs (8 atoms, 1,600 k-points, spin-polarised): from 29 s (bands at 91 k-points) to 49 s (bands at 320 k-points) on 16 vCPUs (AMD EPYC), summing to 1.8 min.", "BoltzTraP2, band interpolation and Boltzmann transport, 2 runs (8 atoms, 18 bands): 32 s (91 irreducible k-points) and 34 s (266 irreducible k-points) on 4 vCPUs (AMD EPYC).", "Together these used 33 vCPU-minutes."]}}